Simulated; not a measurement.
{"material": "amorphous SiO₂/largely crystalline HfO₂ with an oxide layer of 75% Gd and 25% Dy", "family": "dipole layers between amorphous silica and largely crystalline hafnia", "design": {"dopant": "Dy", "codopant": "Gd", "share": 75}, "added_cations_1e14_per_cm2": {"Dy": 1.81, "Gd": 5.44}, "method": "Learned potentials made this structure. NEP89 quenched the two films, and PET-MAD relaxed them, and then, with every mass set to 25 u, melted the middle of the stack at 5000 K, held it at 3200 K for 4.5 ps, cooled it to 1400 K in 9 ps and then to 100 K, and relaxed it. r²SCAN in VASP at 420 eV (PAW, Γ point, dipole correction) then relaxed it for up to 12 steps, towards 0.12 eV/Å. Atoms tagged 0 stayed where the potentials put them, and those tagged 2 moved as one body. A threshold shift is the vacuum step of a blank, which is the same stack with a layer of HfO₂, less this stack's. The learned potential is poor for open 4f shells, so it melted Y in place of Dy, and only the DFT relaxation tells the two apart. There Dy is trivalent, with its 4f electrons held in the core, so their levels are left out of the gap. The learned potential is poor for open 4f shells, so it melted Y in place of Gd, and only the DFT relaxation tells the two apart. There Gd is trivalent, with its 4f electrons held in the core, so their levels are left out of the gap. Our DFT code has no PAW file of Eu, Gd or Yb with 4f in the core, so VASP calculated these cells. The undoped ones are our DFT code's.", "check_against_measurements": "This method missed its check: for six elements, differences between mean shifts were 0.32 V off, where 0.25 was allowed and predicting no change gives 0.44. That supports a large change's direction, and not its size. The other quantities are unchecked. Measured with Dy alone, in other stacks: about −0.25 V from a 1 nm cap, of which an unknown share reached the interface (Van Elshocht et al., Journal of Vacuum Science and Technology B 27, 209, 2009). Measured with Gd alone, in other stacks: about −0.35 V from a cap of unknown dose, though +0.11 V without the gate's silicon overlayer (Caraveo-Frescas et al., Applied Physics Letters, 2012).", "limits": "There is no silicon channel, gate metal or fixed charge, and the layer was put at the interface by hand. The potentials have no explicit long-range electrostatics. PET-MAD's energies favour large dipoles more than r²SCAN's do, so it probably exaggerates differences between layers. The slab's free faces can set its gap. The melt's height is fixed by an assumed volume for each oxide, which the added thickness mostly repeats.", "note": "This is one small glass. Its step scatters from glass to glass by 0.6 to 1.2 V, depending on the layer, so only the mean of many is a prediction. A state's shares are of its weight inside VASP's PAW spheres, and another division would give other shares.", "caution": "Some of these results are doubtful; see the notes after them.", "zero_of_the_shifts": "The blank only adds HfO₂ to HfO₂, which should shift nothing, yet its vacuum step lies 0.26 ± 0.05 V from that of the stack with no layer, for an unknown cause. So the zero of these shifts is unsure by about that much, and those from the blank were mostly more negative than the measured ones.", "threshold_shift_of_all_cells_V": {"mean": -0.475, "standard_error": 0.069, "cells": 128, "mean_from_the_stack_with_no_layer": -0.21}, "r2SCAN": {"vacuum_step_hafnia_less_silica_eV": -0.411, "slab_gap_eV": 4.007, "highest_filled_state_shares": {"O": 0.94, "Si": 0.0, "Hf": 0.05, "Dy": 0.0, "Gd": 0.0}, "lowest_empty_state_shares": {"O": 0.18, "Si": 0.02, "Hf": 0.41, "Dy": 0.2, "Gd": 0.19}, "threshold_shift_V": -1.207, "largest_force_left_eV_per_angstrom": 0.162, "dopants": {"Dy": {"effective_coordination_number": 5.37, "oxygen_bond_angstrom": 2.25, "share_of_its_oxygens_on_Si": 0.25, "share_of_its_oxygens_on_Hf": 0.75}, "Gd": {"effective_coordination_number": 5.41, "oxygen_bond_angstrom": 2.31, "share_of_its_oxygens_on_Si": 0.33, "share_of_its_oxygens_on_Hf": 0.74}}, "Si_O_Si_bridges": 42, "oxygens_on_one_Si": 12, "O_O_bonds": 0}, "structure_from_the_learned_potentials": {"cell_angstrom": [10.5, 10.5, 30.0], "elements": "O O O O O O Si Si O Si Si O Si Si O O O Si O O O O O Si O Si O O O O O O Si O O Si Si Si O Si O O O O Si O O O Si O O Si Si Si O Si O O O Si O Si O O O Si O O O Si O O O Hf O Hf O O Hf O O O O O Hf Hf O O O O O O Hf O Hf O O O O Hf O O O O O O Hf Hf Hf Hf O O Hf O O O Hf Hf O O O Hf O O O Hf Hf Hf O Hf O O O Hf Hf O O Hf O O O O O Hf Dy Gd Dy O O Gd O Gd O Gd Gd O O Gd O O O O O O", "tags": "01001011010111000000111110000110010111011001010100001110001000111111111121122112221212221211211211112221111212112222212221212222212112111211211111111111111111111111", "positions_angstrom": [[6.141, 8.973, 7.692], [4.446, 4.548, 11.038], [9.391, 1.949, 9.451], [10.166, 5.298, 6.645], [0.87, 7.624, 10.198], [6.963, 2.756, 8.804], [8.342, 3.206, 9.558], [9.717, 9.08, 19.961], [1.742, 6.793, 5.873], [4.556, 8.628, 10.787], [8.683, 5.002, 7.252], [9.078, 0.569, 11.517], [1.363, 3.806, 12.173], [3.714, 8.436, 13.592], [5.403, 3.307, 6.846], [3.148, 7.397, 8.05], [1.824, 9.548, 8.375], [3.17, 6.574, 6.646], [3.683, 3.306, 8.824], [4.172, 9.455, 9.441], [5.995, 9.007, 11.463], [0.838, 0.499, 12.84], [2.268, 3.073, 11.026], [3.751, 3.204, 10.449], [4.475, 7.08, 10.444], [0.199, 6.823, 6.396], [8.494, 9.266, 6.968], [4.538, 7.1, 5.917], [6.724, 8.22, 5.396], [4.67, 1.993, 11.083], [1.104, 5.344, 11.689], [7.877, 6.436, 7.03], [0.592, 8.653, 8.962], [5.242, 2.929, 13.638], [10.077, 9.801, 9.445], [9.05, 0.421, 9.905], [0.206, 6.68, 11.357], [6.356, 9.499, 12.986], [7.638, 0.006, 9.206], [8.035, 5.268, 11.581], [7.703, 9.061, 13.73], [3.407, 5.007, 6.897], [8.854, 4.558, 8.825], [2.042, 3.721, 13.616], [5.357, 8.448, 6.335], [3.443, 1.144, 13.213], [4.016, 9.436, 6.677], [2.382, 10.478, 18.44], [8.147, 7.855, 6.186], [7.968, 3.675, 6.566], [6.979, 1.038, 6.858], [7.304, 10.127, 7.679], [2.082, 0.51, 13.829], [5.27, 5.715, 10.298], [2.577, 9.477, 14.286], [4.506, 4.257, 7.813], [0.11, 7.644, 7.798], [5.345, 5.358, 8.726], [5.205, 8.858, 13.982], [3.329, 9.028, 8.125], [9.567, 7.525, 5.418], [6.842, 2.643, 7.194], [8.021, 3.673, 11.095], [6.104, 0.625, 12.916], [3.464, 8.759, 12.02], [9.997, 1.418, 12.571], [7.994, 5.222, 13.199], [1.908, 7.993, 16.666], [6.696, 5.934, 10.983], [4.89, 1.683, 12.658], [0.018, 7.567, 12.662], [1.86, 1.141, 15.289], [10.279, 3.654, 24.602], [3.908, 9.458, 19.419], [1.675, 2.829, 18.236], [10.277, 10.344, 23.076], [5.028, 9.226, 22.789], [6.765, 5.802, 20.881], [4.883, 6.497, 20.504], [5.027, 6.504, 22.59], [5.028, 3.975, 22.78], [6.776, 3.655, 24.599], [4.303, 8.867, 17.343], [8.527, 9.23, 22.784], [5.287, 1.643, 20.62], [6.777, 5.093, 23.07], [10.28, 6.46, 24.542], [10.275, 1.211, 24.553], [10.332, 6.565, 18.763], [1.526, 9.225, 22.785], [8.369, 7.916, 16.861], [5.205, 0.469, 18.954], [1.527, 7.752, 24.174], [4.798, 5.562, 18.697], [3.358, 3.9, 18.534], [8.528, 3.98, 22.788], [10.14, 6.4, 15.637], [8.206, 5.07, 18.758], [6.81, 0.224, 21.032], [2.882, 10.179, 16.598], [5.035, 1.254, 22.592], [8.527, 6.507, 22.587], [3.274, 8.9, 24.604], [10.359, 9.212, 15.512], [3.028, 7.762, 20.087], [7.864, 1.293, 18.512], [6.564, 4.862, 17.677], [1.527, 2.506, 24.178], [8.675, 6.404, 20.372], [5.027, 7.754, 24.176], [3.241, 5.359, 21.002], [8.236, 8.338, 19.626], [10.28, 5.091, 23.07], [3.278, 6.458, 24.546], [1.532, 6.502, 22.588], [10.276, 8.902, 24.601], [3.277, 10.339, 23.076], [10.383, 7.87, 17.21], [6.777, 6.461, 24.545], [6.778, 8.903, 24.602], [8.528, 1.259, 22.593], [8.354, 1.578, 20.409], [1.529, 3.972, 22.784], [9.931, 10.463, 20.806], [3.279, 3.652, 24.601], [3.278, 5.09, 23.071], [8.527, 7.757, 24.172], [5.029, 2.507, 24.175], [3.28, 1.21, 24.545], [6.212, 1.31, 17.327], [1.524, 1.252, 22.595], [5.56, 8.184, 19.6], [6.754, 9.927, 16.678], [6.778, 10.345, 23.077], [6.691, 8.413, 17.866], [6.817, 2.848, 20.626], [10.299, 5.205, 20.893], [8.528, 2.506, 24.179], [3.37, 0.08, 20.966], [10.12, 2.554, 20.041], [6.782, 1.212, 24.553], [3.516, 4.525, 16.51], [10.36, 9.389, 18.523], [1.475, 6.512, 20.413], [1.0, 7.602, 14.465], [3.713, 6.72, 16.721], [10.469, 4.212, 18.698], [10.478, 2.906, 12.127], [3.293, 7.082, 14.332], [7.449, 3.152, 14.172], [10.378, 7.888, 20.864], [8.081, 6.595, 15.06], [9.086, 1.568, 13.884], [8.535, 10.361, 15.335], [3.39, 2.93, 15.095], [5.498, 3.178, 17.894], [7.298, 1.773, 15.736], [1.59, 1.442, 20.08], [4.264, 1.087, 16.313], [3.571, 2.652, 20.109], [1.978, 5.357, 18.78], [7.387, 4.636, 15.85], [9.24, 6.115, 10.946], [6.074, 6.76, 16.812]]}, "structure_after_r2SCAN": {"cell_angstrom": [10.5, 10.5, 30.0], "elements": "O O O O O O Si Si O Si Si O Si Si O O O Si O O O O O Si O Si O O O O O O Si O O Si Si Si O Si O O O O Si O O O Si O O Si Si Si O Si O O O Si O Si O O O Si O O O Si O O O Hf O Hf O O Hf O O O O O Hf Hf O O O O O O Hf O Hf O O O O Hf O O O O O O Hf Hf Hf Hf O O Hf O O O Hf Hf O O O Hf O O O Hf Hf Hf O Hf O O O Hf Hf O O Hf O O O O O Hf Dy Gd Dy O O Gd O Gd O Gd Gd O O Gd O O O O O O", "tags": "01001011010111000000111110000110010111011001010100001110001000111111111121122112221212221211211211112221111212112222212221212222212112111211211111111111111111111111", "positions_angstrom": [[6.141, 8.973, 7.692], [4.365, 4.604, 11.019], [9.391, 1.949, 9.451], [10.166, 5.298, 6.645], [0.893, 7.642, 10.189], [6.963, 2.756, 8.804], [8.337, 3.219, 9.58], [9.399, 9.524, 19.952], [1.742, 6.793, 5.873], [4.488, 8.662, 10.823], [8.683, 5.002, 7.252], [8.997, 0.596, 11.518], [1.272, 3.837, 12.096], [3.53, 8.566, 13.62], [5.403, 3.307, 6.846], [3.148, 7.397, 8.05], [1.824, 9.548, 8.375], [3.17, 6.574, 6.646], [3.683, 3.306, 8.824], [4.172, 9.455, 9.441], [5.905, 9.077, 11.522], [0.721, 0.631, 12.834], [2.215, 3.08, 10.994], [3.71, 3.231, 10.449], [4.435, 7.12, 10.452], [0.199, 6.823, 6.396], [8.494, 9.266, 6.968], [4.538, 7.1, 5.917], [6.724, 8.22, 5.396], [4.653, 2.055, 11.106], [1.043, 5.355, 11.574], [7.877, 6.436, 7.03], [0.592, 8.653, 8.962], [5.156, 3.07, 13.635], [10.077, 9.801, 9.445], [9.045, 0.421, 9.911], [0.185, 6.716, 11.332], [6.213, 9.578, 13.048], [7.638, 0.006, 9.206], [8.007, 5.367, 11.572], [7.544, 9.13, 13.818], [3.407, 5.007, 6.897], [8.854, 4.558, 8.825], [1.905, 3.788, 13.557], [5.357, 8.448, 6.335], [3.348, 1.279, 13.204], [4.016, 9.436, 6.677], [2.144, 10.856, 18.431], [8.147, 7.855, 6.186], [7.968, 3.675, 6.566], [6.979, 1.038, 6.858], [7.304, 10.127, 7.679], [1.967, 0.704, 13.817], [5.225, 5.753, 10.293], [2.445, 9.673, 14.274], [4.506, 4.257, 7.813], [0.11, 7.644, 7.798], [5.345, 5.358, 8.726], [5.039, 8.937, 14.01], [3.329, 9.028, 8.125], [9.567, 7.525, 5.418], [6.842, 2.643, 7.194], [7.988, 3.757, 11.093], [5.99, 0.704, 13.011], [3.36, 8.81, 12.02], [9.859, 1.516, 12.567], [7.968, 5.416, 13.192], [1.65, 8.383, 16.737], [6.643, 5.986, 10.98], [4.812, 1.791, 12.7], [0.029, 7.601, 12.638], [1.704, 1.365, 15.256], [9.95, 4.142, 24.597], [3.642, 9.866, 19.445], [1.35, 3.228, 18.228], [9.948, 10.832, 23.072], [4.698, 9.714, 22.785], [6.454, 6.237, 20.882], [4.57, 6.897, 20.503], [4.698, 6.992, 22.585], [4.699, 4.462, 22.775], [6.446, 4.143, 24.595], [4.066, 9.214, 17.383], [8.198, 9.718, 22.779], [4.96, 2.071, 20.619], [6.448, 5.581, 23.066], [9.95, 6.948, 24.537], [9.946, 1.699, 24.549], [10.066, 6.995, 18.781], [1.197, 9.712, 22.78], [8.128, 8.441, 16.802], [4.912, 0.879, 18.969], [1.197, 8.24, 24.169], [4.502, 5.902, 18.714], [3.034, 4.264, 18.515], [8.199, 4.467, 22.783], [9.89, 6.748, 15.736], [7.918, 5.524, 18.755], [6.481, 0.687, 21.046], [2.65, 10.479, 16.617], [4.706, 1.741, 22.588], [8.198, 6.995, 22.583], [2.945, 9.388, 24.599], [10.199, 9.537, 15.486], [2.724, 8.174, 20.051], [7.578, 1.603, 18.557], [6.284, 5.216, 17.7], [1.198, 2.993, 24.174], [8.369, 6.842, 20.385], [4.697, 8.242, 24.172], [2.911, 5.825, 21.019], [7.93, 8.755, 19.588], [9.95, 5.579, 23.066], [2.949, 6.946, 24.541], [1.202, 6.99, 22.583], [9.946, 9.39, 24.596], [2.948, 10.827, 23.071], [10.127, 8.28, 17.238], [6.447, 6.949, 24.54], [6.448, 9.391, 24.598], [8.199, 1.747, 22.588], [8.03, 2.024, 20.423], [1.2, 4.46, 22.779], [9.594, 10.905, 20.806], [2.949, 4.14, 24.596], [2.949, 5.578, 23.066], [8.197, 8.245, 24.168], [4.7, 2.995, 24.17], [2.951, 1.698, 24.54], [5.971, 1.665, 17.366], [1.194, 1.74, 22.591], [5.27, 8.56, 19.604], [6.401, 10.289, 16.688], [6.448, 10.833, 23.073], [6.408, 8.788, 17.876], [6.482, 3.282, 20.543], [9.983, 5.668, 20.899], [8.198, 2.994, 24.174], [3.083, 0.501, 20.968], [9.772, 3.01, 20.03], [6.452, 1.7, 24.548], [3.192, 4.843, 16.512], [10.072, 9.822, 18.519], [1.171, 6.952, 20.424], [0.773, 7.891, 14.525], [3.42, 7.046, 16.828], [10.168, 4.655, 18.699], [10.374, 2.968, 12.046], [3.042, 7.269, 14.422], [7.342, 3.401, 14.208], [10.055, 8.332, 20.856], [7.823, 6.928, 15.075], [8.918, 1.722, 13.85], [8.287, 10.598, 15.432], [3.271, 3.188, 15.119], [5.203, 3.535, 17.82], [7.181, 2.098, 15.839], [1.246, 1.825, 20.056], [4.055, 1.376, 16.331], [3.249, 3.063, 20.095], [1.699, 5.754, 18.798], [7.101, 4.964, 15.876], [9.197, 6.213, 10.904], [5.862, 7.106, 16.869]]}, "notes_on_the_results": {"known_limit": "Where our DFT code holds a lanthanide's 4f shell in the core, it uses pslibrary's PAW files with an added f projector. That projector was set by agreement with VASP, so a repeat in VASP isn't wholly independent. "}, "run_times": ["melt and quench of 2 cells with the learned potential PET-MAD, 64 runs (164 atoms): 1,963 to 4,196 s each on 4 vCPUs (AMD EPYC, Intel Xeon).", "r²SCAN relaxation in VASP, 128 runs (164 atoms): 984 to 3,728 s each on 16 vCPUs (AMD EPYC, Intel Xeon).", "HSE06 single point in VASP, 4 runs (164 atoms): 1,331 to 1,927 s each on 16 vCPUs (AMD EPYC, Intel Xeon)."]}